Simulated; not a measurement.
{"formula": "La6TeO12", "space_group": "R-3", "property": "quasiparticle band gap", "method": {"name": "G₀W₀ from r²SCAN, without phonons or spin–orbit coupling, but for the values that name the coupling", "program": "dft", "known_error": "In our tests on 25 oxides such as SnO₂, CaO and LaAlO₃, G₀W₀ from r²SCAN missed 12 measured band gaps by 0.4 eV on average, either way, and lay 0.3 above 13 edges of absorption."}, "notes": ["r²SCAN puts the empty f levels of La among the d levels and mixes the two, which GW on fixed orbitals can't undo. Where those states form the conduction bottom, the gap can come out too wide. In our tests on eleven such crystals, a start from HSE06 gave from 0.7 eV less to 0.5 more than one from r²SCAN, and 0.2 less in the median, where in other wide gaps it gives 0.2 to 0.5 more.", "For the gap with spin–orbit coupling, each band edge is moved as the coupling moves it in r²SCAN.", "Excitons absorb light below this gap: by some tens of meV in a covalent semiconductor, by up to several tenths of an eV in an oxide, and by 1 to 4 eV where molecular ions or separate groups, such as NO₂⁻ or VO₄³⁻, hold them.", "The DFT code gives the quasiparticle levels, and our own scripts extrapolate them in plane waves and k-points and interpolate them onto a denser mesh of k-points.", "Coordinates of k are in the reciprocal axes of the conventional cell."], "values": {"band_gap_eV": 5.18, "gap_type": "indirect", "valence_top_at": "zone-boundary point k = (0.5, 0.5, 0)", "conduction_bottom_at": "Γ", "least_direct_gap_eV": 5.38, "least_direct_gap_at": "Γ", "numerical_error_eV": 0.07, "quasiparticle_weight_at_valence_top": 0.77, "quasiparticle_weight_at_conduction_bottom": 0.81, "gap_between_the_same_states_in_r²SCAN_eV": 3.57, "gap_between_the_same_states_with_bare_exchange_eV": 12.9, "band_gap_with_spin_orbit_eV": 5.18, "least_direct_gap_with_spin_orbit_eV": 5.38}, "structure": {"cell": {"a": 10.354, "c": 9.928}, "sites": [["La", "18f", 0.0462, 0.2537, 0.649], ["Te", "3a", 0, 0, 0], ["O", "18f", 0.0364, 0.2278, 0.4049], ["O", "18f", 0.0415, 0.176, 0.8932]], "relaxed_in": "r²SCAN", "starting_structure": "a calculated one from the Open Quantum Materials Database"}, "ground_state": {"method": "r²SCAN", "program": "dft", "energy_above_hull_meV_per_atom": 0, "band_gap_eV": 3.57, "band_gap_with_spin_orbit_eV": 3.57, "magnetic_order": "none"}, "notes_on_the_results": {"notes": ["On 16 k-points, with the screening and the empty bands cut off at 100 eV, G₀W₀'s gap is an unconverged 5.01 eV. Extrapolating the mesh, from 8 and 16 points, changes that by −0.01 eV. Extrapolating the basis, by runs with harder PAW files and cutoffs of up to 260 eV on a coarser mesh, and by a remainder that is fitted to higher cutoffs in small cells, changes it by +0.18 eV. The numerical error is about ±0.07 eV, mostly from the basis.", "Spin–orbit coupling changes r²SCAN's gap by under 0.02 eV."]}, "run_times": {"this_property": ["G₀W₀@r²SCAN quasiparticle energies with their ground state, 3 runs (19 atoms): from 26 s (4 k-points, 775 bands, 100 eV screening cutoff) to 73 s (2×2×2 k-mesh, 775 bands, 100 eV screening cutoff) on 4 vCPUs (Intel Xeon), summing to 2.8 min.", "G₀W₀@r²SCAN quasiparticle energies with their ground state, 2 runs (19 atoms): 24 s (16 k-points, 775 bands, 100 eV screening cutoff) and 28 s (4 k-points, 1,556 bands, 165 eV screening cutoff) on 16 vCPUs (AMD EPYC).", "G₀W₀@r²SCAN quasiparticle energies with their ground state (19 atoms, 4 k-points, 3,002 bands, 260 eV screening cutoff): 51 s on 60 vCPUs (AMD EPYC).", "r²SCAN single point with band energies, 2 runs (19 atoms, 54 k-points): 14 s (bands at 2 k-points) and 19 s (bands at 1 k-point) on 4 vCPUs (Intel Xeon).", "r²SCAN+SOC single point with band energies (19 atoms, 54 k-points, with a search for the band edges over many further k-points): 16 s on 16 vCPUs (AMD EPYC).", "Together these used 83 vCPU-minutes."]}}